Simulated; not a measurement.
{"formula": "Zr6PtIn", "space_group": "Pm-3", "property": "relaxed structure and formation energy", "method": {"name": "r²SCAN", "program": "dft", "known_error": "On alloys and other crystals with few anions or none in our tests, it missed measured formation enthalpies by 0.05 eV per atom and volumes by 1.5% on average. Its competing phases and elements may have used any of our builds. Put on one zero, their energies agreed within 0.13 meV per atom in nine of ten, but about one magnetic run in fifty ended in another state."}, "notes": ["A learned potential took the relaxation's first steps, and DFT finished it. No distortion of lower symmetry was looked for, except any that an order of spins or orbitals brings, so the crystal may be unstable against one.", "The values with spin–orbit coupling rest on a further run, with no atom moved and the spins started along c. All the others leave it out.", "The hull is built from a list of measured and predicted phases of these elements, in the same method. Most of those were relaxed by a learned potential and then loosely by DFT, which in a few left the potential's cell as it was.", "In our tests the cohesive energies of 22 transition metals missed by 0.4 eV per atom on average, and a compound carries its elements' errors in proportion.", "The states at the Fermi level are averaged over about 0.1 eV.", "The formation energy is relative to ω-Zr (lower in r²SCAN than its usual form), fcc Pt and tetragonal In.", "Our list of phases has no other structure of this formula, so none was compared."], "caution": "Some of these results are doubtful; see the notes after them.", "values": {"formation_energy_eV_per_atom": -0.432, "energy_above_hull_meV_per_atom": 32, "cohesive_energy_eV_per_atom": 5.71, "band_gap_eV": 0.0, "states_at_fermi_level_per_eV_per_atom": 1.11, "unenhanced_sommerfeld_coefficient_mJ_per_K2_per_mol_of_atoms": 2.62, "density_g_per_cm3": 8.4, "volume_Å3_per_atom": 21.18, "magnetic_order": "ferromagnetic", "kind_of_order_is_decided_in_this_method": false, "net_moment_μB_per_formula_unit": 0.33, "formation_energy_with_spin_orbit_eV_per_atom": -0.436, "band_gap_with_spin_orbit_eV": 0.0, "dimensions_of_bonding": 3, "is_polar": false, "nearest_neighbours_Å": {"Zr–Zr": 2.68, "Zr–Pt": 3.07, "Zr–In": 3.11}, "neighbours": {"Zr": "10 Zr (1 at 2.68, 1 at 2.85 and 8 at 3.39 Å), 2 Pt at 3.07 Å and 2 In at 3.11 Å", "Pt": "12 Zr at 3.07 Å [distorted icosahedron]", "In": "12 Zr at 3.11 Å [icosahedron]"}, "lowest_mixture_of_other_formulas": [{"formula": "Zr3In", "space_group": "Pm-3m", "share_of_atoms": 0.5, "formation_energy_eV_per_atom": -0.298, "structure_is_from": "the Materials Project"}, {"formula": "Zr3Pt", "space_group": "I-42m", "share_of_atoms": 0.5, "formation_energy_eV_per_atom": -0.63, "structure_is_from": "our own calculations"}], "energy_above_that_mixture_meV_per_atom": 32}, "structure": {"cell": {"a": 5.533}, "sites": [["Zr", "6f", 0.2422, 0, 0.5], ["Pt", "1a", 0, 0, 0], ["In", "1b", 0.5, 0.5, 0.5]], "relaxed_in": "r²SCAN", "before_relaxation": {"source": "a calculated one from the Alexandria database", "space_group": "Pm-3", "cell": {"a": 5.545}, "sites": [["Zr", "6f", 0.2439, 0, 0.5], ["Pt", "1a", 0, 0, 0], ["In", "1b", 0.5, 0.5, 0.5]]}}, "notes_on_the_results": {"notes": ["Its moments are too faint for the states to be ranked, so the kind of order isn't decided.", "The relaxed crystal is itself among the listed phases, one from Alexandria.", "DFT often gives a metal weak moments that the real one lacks, so this one's may not be real.", "Its states at the Fermi level have no value with spin–orbit coupling, since the ground state and the further runs with it and without it don't all have the same net moment, which may or may not be the coupling's doing."]}, "run_times": {"relaxation_and_ground_state": ["The learned potential PET-MAD, first guess at the structure, which DFT may not use (8 atoms): 13 s on 4 vCPUs (AMD EPYC).", "r²SCAN single point, 7 runs (8 atoms): from 8 s (250 k-points, light settings) to 38 s (9×9×9 k-mesh, spin-polarised) on 4 vCPUs (AMD EPYC), summing to 2.5 min.", "r²SCAN single point, 2 runs (16 atoms, 5×5×5 k-mesh, spin-polarised, light settings): 12 to 13 s each on 16 vCPUs (AMD EPYC).", "r²SCAN relaxation (8 atoms, 250 k-points, spin-polarised, 5 steps): 13 s on 16 vCPUs (AMD EPYC).", "r²SCAN single point with band energies (8 atoms, 9×9×9 k-mesh, bands at 98 k-points, spin-polarised): 18 s on 16 vCPUs (AMD EPYC).", "r²SCAN single point with density of states (8 atoms, 108 k-points, 864-point k-mesh for the density of states, spin-polarised): 23 s on 4 vCPUs (AMD EPYC).", "r²SCAN+SOC single point with density of states (8 atoms, 108 k-points, 864-point k-mesh for the density of states): 54 s on 16 vCPUs (AMD EPYC).", "Together these used 42 vCPU-minutes."]}}